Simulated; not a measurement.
{"formula": "MgAl5", "space_group": "P-6m2", "property": "relaxed structure and formation energy", "method": {"name": "r²SCAN", "program": "dft", "known_error": "On alloys and other crystals with few anions or none in our tests, it missed measured formation enthalpies by 0.05 eV per atom and volumes by 1.5% on average. Its competing phases and elements may have used any of our builds. Put on one zero, their energies agreed within 0.13 meV per atom in nine of ten, but about one magnetic run in fifty ended in another state."}, "notes": ["A learned potential took the relaxation's first steps, and DFT finished it. No distortion of lower symmetry was looked for, except any that an order of spins or orbitals brings, so the crystal may be unstable against one.", "The hull is built from a list of measured and predicted phases of these elements, in the same method. Most of those were relaxed by a learned potential and then loosely by DFT, which in a few left the potential's cell as it was.", "The states at the Fermi level are averaged over about 0.1 eV.", "A label such as Al1 counts that element's sites, in the structure's order.", "The formation energy is relative to hcp Mg and fcc Al."], "values": {"formation_energy_eV_per_atom": 0.06, "energy_above_hull_meV_per_atom": 66, "cohesive_energy_eV_per_atom": 3.22, "band_gap_eV": 0.0, "states_at_fermi_level_per_eV_per_atom": 0.34, "unenhanced_sommerfeld_coefficient_mJ_per_K2_per_mol_of_atoms": 0.81, "density_g_per_cm3": 2.61, "volume_Å3_per_atom": 16.87, "magnetic_order": "none", "dimensions_of_bonding": 3, "is_polar": false, "nearest_neighbours_Å": {"Al–Al": 2.82, "Mg–Mg": 2.89}, "neighbours": {"Mg": "6 Mg at 2.89 Å and 6 Al at 2.98 Å [anticuboctahedron]", "Al1": "12 Al (6 at 2.82 and 6 at 2.89 Å) [anticuboctahedron]", "Al2": "12 Al (6 at 2.82 and 6 at 2.89 Å) [anticuboctahedron]", "Al3": "9 Al (3 at 2.82 and 6 at 2.89 Å) and 3 Mg at 2.98 Å [anticuboctahedron]"}, "lowest_mixture_of_other_formulas": [{"formula": "MgAl2", "space_group": "P6_3/mmc", "share_of_atoms": 0.5, "formation_energy_eV_per_atom": -0.012, "structure_is_from": "the Materials Project"}, {"formula": "Al", "share_of_atoms": 0.5}], "energy_above_that_mixture_meV_per_atom": 66}, "structure": {"cell": {"a": 2.886, "c": 14.039}, "sites": [["Mg", "1a", 0, 0, 0], ["Al", "1d", "1/3", "2/3", 0.5], ["Al", "2g", 0, 0, 0.338], ["Al", "2h", "1/3", "2/3", 0.1759]], "relaxed_in": "r²SCAN", "before_relaxation": {"source": "a calculated one from the Alexandria database", "space_group": "P-6m2", "cell": {"a": 2.896, "c": 14.491}, "sites": [["Mg", "1a", 0, 0, 0], ["Al", "1d", "1/3", "2/3", 0.5], ["Al", "2g", 0, 0, 0.3361], ["Al", "2h", "1/3", "2/3", 0.1746]]}}, "notes_on_the_results": {"notes": ["Another structure of this formula, one built by analogy in space group Amm2, lies 8 meV per atom below the crystal. That structure has a formation energy of 0.052 eV per atom and 16.9 Å³ per atom, and is listed with 6 atoms in its primitive cell. On its own mesh of k-points, that structure's gap is zero in r²SCAN.", "The relaxed crystal is itself among the listed phases, one built by analogy.", "No moments survive from a start with parallel spins."]}, "run_times": {"relaxation_and_ground_state": ["The learned potential PET-MAD, first guess at the structure, which DFT may not use (6 atoms): 13 s on 4 vCPUs (Intel Xeon).", "r²SCAN single point, 4 runs (6 atoms): from 5 s (432 k-points, light settings) to 10 s (1,156 k-points) on 4 vCPUs (Intel Xeon), summing to 29 s.", "r²SCAN relaxation (6 atoms, 507 k-points, 5 steps): 8 s on 4 vCPUs (Intel Xeon).", "r²SCAN single point with band energies (6 atoms, 588 k-points, bands at 192 k-points): 13 s on 4 vCPUs (Intel Xeon).", "Together these used 4.2 vCPU-minutes."]}}